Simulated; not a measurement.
{"series": "Cl in place of Rh at the grain boundaries of RhAl (CsCl type)", "what_changes": "the boundary", "about": "These values are gathered from the members' own records, and the series may have further members that aren't given here. A pair of members is compared in the methods that have both. The methods disagree on it if two put it in opposite orders, each by more than any stated margin, and it's otherwise too close to tell if one is within that margin. Signs are counted likewise. A percentage is null where the mean size is within the margin. Agreement between methods doesn't show that they're right.", "quantities": [{"quantity": "segregation energy, in eV: the guest's lowest form at the boundary less its lowest in the bulk, so negative where it's bound", "methods_and_checks": ["r²SCAN relaxations, from a learned potential's search, with the other methods as single points on those structures, scaled to their own lattices. They're at 0 K, with one guest in a small periodic cell. A guest is kept to its named sort of site, in the bulk too, though it may prefer another. In our tests on 6 cases in conducting compounds, twice the area moved the lowest segregation energy by 0.03 eV on average (3% of the mean size, and at most 0.05 eV), and the change in the work of separation by 0.02 eV on average (2% of the mean size, and at most 0.03 eV). Harder searches on other potentials found a form over 0.05 eV lower, in the bulk or at the boundary, in 1 of 20 random cases, and on the faces in 1 of 20. The wider cells were of NiAl, RuAl and TiN, the searches were in those, ZrN and TaN, and neither had a silicide or an antisite. The perfect crystal's energy, from which a segregation energy counts, is corrected to a cell of 432 sites, by r²SCAN's change there, in every method. Too few measurements could be compared to pass or fail our segregation energies in conducting compounds. Against the only one, a loosely measured free energy in NiAl, r²SCAN bound the guest too strongly, by 438% of the measured size."], "members": [{"member": "Σ3 (112)[1-10] symmetric tilt boundary", "r²SCAN": -1.48, "PBEsol": -1.28, "RPBE": -1.25}, {"member": "Σ5 (310)[001] symmetric tilt boundary", "r²SCAN": -2.36, "PBEsol": -2.04, "RPBE": -1.97}, {"member": "Σ3 (111)[1-10] symmetric tilt boundary", "r²SCAN": -1.97, "PBEsol": -1.78, "RPBE": -1.74}], "agreement": {"margin": 0.05, "all methods": {"on_each_member's_sign": {"agree": 3, "disagree": 0}, "on_each_pair's_order": {"agree": 3, "disagree": 0}}, "PBEsol against r²SCAN": {"on_each_member's_sign": {"agree": 3, "disagree": 0}, "on_each_pair's_order": {"agree": 3, "disagree": 0}, "mean_difference": 0.237, "mean_absolute_difference_as_percent_of_the_mean_size": 12.2, "mean_absolute_difference_in_changes_between_members_as_percent_of_their_mean_size": 14.8}, "RPBE against r²SCAN": {"on_each_member's_sign": {"agree": 3, "disagree": 0}, "on_each_pair's_order": {"agree": 3, "disagree": 0}, "mean_difference": 0.283, "mean_absolute_difference_as_percent_of_the_mean_size": 14.6, "mean_absolute_difference_in_changes_between_members_as_percent_of_their_mean_size": 18.2}}}, {"quantity": "change in the ideal work of separation, in eV for each guest, when the boundary is parted into two free faces, with the guest in its lowest form on or just under either face", "methods_and_checks": ["r²SCAN relaxations, from a learned potential's search, with the other methods as single points on those structures, scaled to their own lattices. They're at 0 K, with one guest in a small periodic cell. A guest is kept to its named sort of site, in the bulk too, though it may prefer another. In our tests on 6 cases in conducting compounds, twice the area moved the lowest segregation energy by 0.03 eV on average (3% of the mean size, and at most 0.05 eV), and the change in the work of separation by 0.02 eV on average (2% of the mean size, and at most 0.03 eV). Harder searches on other potentials found a form over 0.05 eV lower, in the bulk or at the boundary, in 1 of 20 random cases, and on the faces in 1 of 20. The wider cells were of NiAl, RuAl and TiN, the searches were in those, ZrN and TaN, and neither had a silicide or an antisite. Too few measurements could be compared to pass or fail our changes to cohesion in conducting compounds. r²SCAN had the right sign for 0 of 2 guests that mechanical tests find to strengthen NiAl's boundaries, or for 2 of 2 with the guest left where the cut finds it. No other compound was checked."], "members": [{"member": "Σ3 (112)[1-10] symmetric tilt boundary", "r²SCAN": -4.91, "PBEsol": -4.41, "RPBE": -4.56}, {"member": "Σ5 (310)[001] symmetric tilt boundary", "r²SCAN": -4.32, "PBEsol": -4.05, "RPBE": -4.0}, {"member": "Σ3 (111)[1-10] symmetric tilt boundary", "note": "A form on the faces that relaxed about 0.5 eV lower isn't counted, since in it the guest and another defect lie apart. So its faces are metastable, and the value of a guest that disturbs them is unsure by up to about 0.3 eV. ", "r²SCAN": -4.18, "PBEsol": -3.58, "RPBE": -3.79}], "agreement": {"margin": 0.05, "all methods": {"on_each_member's_sign": {"agree": 3, "disagree": 0}, "on_each_pair's_order": {"agree": 3, "disagree": 0}}, "PBEsol against r²SCAN": {"on_each_member's_sign": {"agree": 3, "disagree": 0}, "on_each_pair's_order": {"agree": 3, "disagree": 0}, "mean_difference": 0.457, "mean_absolute_difference_as_percent_of_the_mean_size": 10.2, "mean_absolute_difference_in_changes_between_members_as_percent_of_their_mean_size": 45.2}, "RPBE against r²SCAN": {"on_each_member's_sign": {"agree": 3, "disagree": 0}, "on_each_pair's_order": {"agree": 3, "disagree": 0}, "mean_difference": 0.353, "mean_absolute_difference_as_percent_of_the_mean_size": 7.9, "mean_absolute_difference_in_changes_between_members_as_percent_of_their_mean_size": 9.6}}}]}